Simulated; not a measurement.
{"formula": "Li2PtPoO6", "space_group": "Pnn2", "property": "band gap", "method": {"name": "HSE06, without phonons or spin–orbit coupling, but for the values that name the coupling", "program": "dft", "known_error": "We have no test on such crystals, and in our tests on nine compounds of Pd, Pt or Ir without moments, none an oxide, fluoride or chloride, HSE06 missed the measured gap by 0.3 eV on average, either way."}, "notes": ["The change that spin–orbit coupling makes to the gap is from HSE06 made self-consistent with it.", "Coordinates of k are in the reciprocal axes of the conventional cell.", "The remaining notes are on the crystal's structure and ground state.", "Nearly all the compounds of Po from which the hull is built are copies of like elements' compounds, so a missing competing phase is likelier than usual."], "values": {"band_gap_eV": 1.64, "gap_type": "indirect", "valence_top_at": "zone-boundary point k = (0.5, 0.5, 0.5)", "conduction_bottom_at": "Γ", "least_direct_gap_eV": 1.88, "least_direct_gap_at": "zone-boundary point k = (0.5, 0.5, 0.5)", "band_gap_with_spin_orbit_eV": 1.62, "least_direct_gap_with_spin_orbit_eV": 1.88}, "structure": {"cell": {"a": 4.884, "b": 5.322, "c": 8.599}, "sites": [["Li", "2a", 0, 0, 0], ["Li", "2b", 0, 0.5, 0.3954], ["Pt", "2a", 0, 0, 0.6024], ["Po", "2b", 0, 0.5, 0.79], ["O", "4c", 0.2073, 0.32, 0.6051], ["O", "4c", 0.2138, 0.8381, 0.7704], ["O", "4c", 0.2379, 0.8234, 0.4447]], "relaxed_in": "r²SCAN", "starting_structure": "a guess, made by putting other elements into another crystal's structure, with its cell estimated from like compounds, by learned potentials and a fit to DFT's volumes"}, "ground_state": {"method": "r²SCAN", "program": "dft", "energy_above_hull_meV_per_atom": 14, "band_gap_eV": 0.64, "band_gap_with_spin_orbit_eV": 0.63, "magnetic_order": "none"}, "notes_on_the_results": {"notes": ["The coupling changes the ground state's gap by at most a third, and on average narrows its direct gaps by under a third of the least one, so the bands are taken not to be inverted by it."]}, "run_times": {"this_property": ["HSE06 single point with band energies, 3 runs (20 atoms): from 54 s (54 k-points, bands at 8 k-points) to 75 s (64 k-points, bands at 2 k-points) on 16 vCPUs (Intel Xeon), summing to 3.2 min.", "HSE06+SOC single point with band energies (20 atoms, 54 k-points, bands at 3 k-points): 4.5 min on 32 vCPUs (AMD EPYC).", "Together these used 3.3 vCPU-hours."]}}